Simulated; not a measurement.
{"formula": "BaCo2N2", "space_group": "I4/mcm", "property": "plasma frequency and Fermi velocity", "method": {"name": "r²SCAN", "program": "The DFT code and BoltzTraP2 26.3.1", "known_error": "In our tests on 28 metals, its plasma frequencies missed the measured ones by 13% in the median and were mostly too high, most of all in the magnets Fe and FeSn, at 1.7 and 2.6 times the measured."}, "notes": ["BoltzTraP2 interpolated the bands from 11408 irreducible k-points. The sums over the Fermi surface are at 300 K, without spin–orbit coupling, averaged over magnetic domains. The plasma frequency is Drude's, unscreened. All electrons are taken to have one mean free path λ, which isn't calculated. Correlations that make electrons heavier are left out.", "These are the figures of the magnetic order that is given, and can change much with that order.", "The remaining notes are on the crystal's structure and ground state.", "r²SCAN puts the magnetic metals Cr, Fe and Co too low in energy beside many of their compounds, so this crystal's energy above the hull may be too high."], "caution": "The crystal's structure or ground state is in some doubt; see the notes after the results.", "structure": {"cell": {"a": 6.039, "c": 9.005}, "sites": [["Ba", "4a", 0, 0, 0.25], ["Co", "8h", 0.132, 0.632, 0], ["N", "8h", 0.3361, 0.8361, 0]], "relaxed_in": "r²SCAN", "starting_structure": "a calculated one from the Materials Project"}, "values": {"plasma_frequency_eV": 1.96, "rms_fermi_velocity_1e5_m_per_s": 3.37, "resistivity_times_mean_free_path_1e-16_ohm_m2": 49.1, "lowest_plasma_frequency_eV": 0.68, "highest_plasma_frequency_eV": 2.35, "resistivity_times_mean_free_path_along_best_axis_1e-16_ohm_m2": 36.1, "resistivity_times_mean_free_path_along_worst_axis_1e-16_ohm_m2": 178}, "ground_state": {"method": "r²SCAN", "program": "dft", "energy_above_hull_meV_per_atom": 36, "magnetic_order": "antiferromagnetic", "kind_of_order_is_decided_in_this_method": false}, "notes_on_the_results": {"notes": ["The plasma frequency is 2.35 eV in the ab plane and 0.68 along c, with a root mean square of 1.96. On their own k-mesh, these sums have 0.21 states per eV and atom at the Fermi level.", "The resistivity times λ is 36.1 × 10⁻¹⁶ Ω m² in the ab plane and 178 along c, with a harmonic mean of 49.1.", "The remaining notes are on the crystal's structure and ground state.", "The magnetic order is undecided, since the lowest states are too close to rank with confidence. DFT often gives a metal weak moments that the real one lacks, so this one's may not be real.", "In its magnetic order, a distortion strains the crystal by up to 0.6% and shifts atoms by up to 0.04 Å, which is averaged out in the structure that is given.", "Without a U, r²SCAN may turn an insulating nitride with moments into a metal: in our tests HSE06 opened a gap of over 0.3 eV in 12 of 40 such metals."]}, "run_times": {"this_property": ["r²SCAN single point with band energies, 27 runs (10 atoms, 8×8×8 k-mesh, spin-polarised): from 33 s (bands at 77 k-points) to 2.0 min (bands at 951 k-points) on 16 vCPUs (AMD EPYC), summing to 30 min.", "BoltzTraP2, band interpolation and Boltzmann transport, 4 runs (10 atoms, 6 bands): from 4 s (77 irreducible k-points) to 18 s (1,462 irreducible k-points) on 4 vCPUs (AMD EPYC), summing to 33 s.", "BoltzTraP2, band interpolation and Boltzmann transport, 2 runs (10 atoms, 6 bands): 53 s (4,096 irreducible k-points) and 10 min (11,408 irreducible k-points) on 32 vCPUs (AMD EPYC).", "Together these used 14 vCPU-hours."]}}